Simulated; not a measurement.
{"formula": "Ni2HfSn", "space_group": "Fm-3m", "property": "sound speeds, the Debye temperature, and rough estimates of the thermal conductivity", "method": {"name": "Christoffel's equation for sound, starting from the crystal as relaxed in r²SCAN", "program": "dft", "run_in": "r²SCAN", "by_quantity": ["Debye temperature, longitudinal speed of sound, transverse speed of sound: r²SCAN, from the elastic constants"], "in_general": "The elastic constants, from strained cells in the ground state's own method, give the speeds and the Debye temperature. Cahill's model gives the conductivity of a glass, and Slack's formula a rough one for the crystal, with no scattering calculated and the anharmonicity guessed from Poisson's ratio. In our test on 51 measured crystals, with r²SCAN's elastic constants, Slack's was typically off by a factor of 2.6, either way. The ground state's own program gives the stresses. Our own scripts fit the elastic constants to them, and apply the published formulas."}, "structure": {"cell": {"a": 6.227}, "sites": [["Ni", "8c", 0.25, 0.25, 0.25], ["Hf", "4a", 0, 0, 0], ["Sn", "4b", 0.5, 0.5, 0.5]], "relaxed_in": "r²SCAN", "starting_structure": "a measured one from the Crystallography Open Database"}, "values": {"longitudinal_sound_speed_of_a_polycrystal_in_km/s": 4.64, "shear_sound_speed_of_a_polycrystal_in_km/s": 2.22, "Debye_mean_of_the_sound_speeds_in_km/s": 2.46, "highest_sound_speed_in_any_direction_in_km/s": 4.98, "lowest_sound_speed_in_any_direction_in_km/s": 1.64, "acoustic_impedance_of_a_polycrystal_in_MRayl": 52.9, "Debye_temperature_from_the_elastic_constants_in_K": 297, "least_lattice_thermal_conductivity_at_300_K_by_Cahill's_model_in_W/(m_K)": 0.76, "lattice_thermal_conductivity_at_300_K_by_Slack's_formula_in_W/(m_K)": null}, "notes_on_the_results": {"notes": ["Sound, from the elastic constants by the DFT code's r²SCAN: in a polycrystal 4.64 km/s lengthwise and 2.22 in shear, from a bulk modulus of 170 GPa, a shear modulus of 56.4 GPa and a density of 11.40 g/cm³. Its acoustic impedance is 52.9 MRayl.", "The three waves' speeds in km/s are 4.30, 2.72 and 2.72 along a. Over all directions they range from 1.64 to 4.98.", "Debye temperature: 297 K, from a mean speed of 2.46 km/s, which is over the single crystal's directions and weights the slowest waves most.", "Cahill's model gives 0.76 W/(m K) at 300 K for the conductivity that its lattice would have as a glass, which is roughly the least that it could have.", "In r²SCAN it is a metal, whose electrons carry and scatter heat, so Slack's estimate is left out."]}, "run_times": {"this_calculation": ["r²SCAN relaxation in a fixed cell for the elastic constants, 2 runs (4 atoms, 17×17×17 k-mesh, 3 steps): 85 to 90 s each on 16 vCPUs."]}}